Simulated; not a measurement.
{"formula": "Cs2BaPbSb2", "space_group": "Pmc2_1", "property": "effective masses", "method": {"name": "r²SCAN+rVV10 without spin–orbit coupling or phonons, as the bare bands' conductivity masses, averaged over each edge's carriers at 300 K", "program": "The DFT code and BoltzTraP2 26.3.1", "known_error": "Without spin–orbit coupling, masses in compounds of Tl, Pb, Bi, Po or At can be far off, and in our tests on two lead chalcogenides were about four times the measured ones or more."}, "notes": ["A carrier's mass is the harmonic mean over directions.", "The distance to the next band is the least at one k-point, among the states within 0.1 eV of the edge.", "Spin–orbit coupling on its heavy atoms can change the masses markedly.", "Coordinates of k are in the reciprocal axes of the conventional cell.", "The remaining notes are on the crystal's structure and ground state.", "The ground state's two gaps alone don't show whether spin–orbit coupling has inverted the bands.", "Without spin–orbit coupling, the gap in r²SCAN+rVV10 of a compound of Pb, Bi or Po can be far wider than the real one, as it is in PbTe and Bi₂Te₃.", "With spin–orbit coupling a gap in r²SCAN+rVV10 is usually too narrow, unless the bands are inverted, so it needn't be nearer the real one than the gap without."], "caution": "Some of these results are doubtful; see the notes after them.", "values": {"electron_mass_mₑ": 0.46, "electron_masses_by_direction_mₑ": {"along a": 0.17, "along c": 2.0, "along b": 3.0}, "electron_density_of_states_mass_mₑ": 1.2, "effective_density_of_conduction_states_at_300_K_per_cm3": 3.4e+19, "conduction_bottom_at": "near k = (0, 0.25, 0)", "distance_to_the_next_conduction_band_eV": 0.15, "hole_mass_mₑ": 0.58, "hole_masses_by_direction_mₑ": {"along a": 0.47, "along b": 0.61, "along c": 0.72}, "hole_density_of_states_mass_mₑ": 0.91, "effective_density_of_valence_states_at_300_K_per_cm3": 2.2e+19, "valence_top_at": "near k = (0.11, 0.5, 0)", "distance_to_the_next_valence_band_eV": 0.0}, "structure": {"cell": {"a": 4.885, "b": 10.497, "c": 9.902}, "sites": [["Cs", "2a", 0, 0.1895, 0], ["Cs", "2b", 0.5, 0.0853, 0.3119], ["Ba", "2a", 0, 0.4455, 0.4246], ["Pb", "2b", 0.5, 0.2965, 0.7296], ["Sb", "2a", 0, 0.1625, 0.5957], ["Sb", "2b", 0.5, 0.4318, 0.1488]], "relaxed_in": "r²SCAN+rVV10", "starting_structure": "a calculated one from the Alexandria database"}, "ground_state": {"method": "r²SCAN+rVV10", "program": "dft", "energy_above_hull_meV_per_atom": 0, "magnetic_order": "none"}, "notes_on_the_results": {"notes": ["Spin–orbit coupling may invert these bands, which would make these masses false."]}, "run_times": {"this_property": ["r²SCAN+rVV10 single point with band energies, 6 runs (12 atoms, 60 k-points): from 11 s (bands at 28 k-points) to 85 s (bands at 320 k-points) on 16 vCPUs, summing to 5.2 min.", "r²SCAN+rVV10 single point with band energies (12 atoms, 60 k-points, bands at 2 k-points): 59 s on 4 vCPUs (Intel Xeon).", "BoltzTraP2, band interpolation and Boltzmann transport (12 atoms, 6 bands, 620 irreducible k-points): 13 s on 4 vCPUs (AMD EPYC).", "Together these used 87 vCPU-minutes."]}}